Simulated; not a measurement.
{"formula": "SrIr3", "space_group": "R-3m", "property": "optical response and colour of a metal", "method": {"name": "r²SCAN", "program": "dft", "known_error": "In our tests on 21 metals, its reflectance near 633 nm missed the measured one by 4 percentage points in the median, but by 19 to 28 in copper, TiN and AuAl₂, and in an earlier test by 38 in VN."}, "notes": ["The spectrum is that of independent particles, without local fields or spin–orbit coupling. The free electrons' damping isn't calculated, but taken as 0.1 eV. The transitions between bands are smeared by 0.1 eV, and their lifetimes, which would smooth peaks and dips, are left out.", "A reflectance is a flat surface's at normal incidence, and the colour is that of its mirror reflection in daylight. They and ε are means over polarisations. The film is free-standing and has that mean ε, and the sunlight is AM1.5G. The sphere is far smaller than the wavelength, and a value for a range is a mean over photon energy.", "The lowest plasmon is taken as the first energy at which ε₁ rises through zero with an ε₂ under 2, or under 5 if that zero is sharp. The strongest peak of energy loss can lie far higher. Over 8 eV ε₁ often grazes zero, so the plasmon can be many eV wide, and another zero could have counted. Its energy hasn't been tested against measurement."], "structure": {"cell": {"a": 5.436, "c": 26.174}, "sites": [["Sr", "3a", 0, 0, 0], ["Sr", "6c", 0, 0, 0.1412], ["Ir", "3b", 0, 0, 0.5], ["Ir", "6c", 0, 0, 0.3298], ["Ir", "18h", 0.1613, 0.8387, 0.4126]], "relaxed_in": "r²SCAN", "starting_structure": "a calculated one from the Alexandria database"}, "values": {"unscreened_plasma_energy_of_free_electrons_eV": 3.05, "least_unscreened_plasma_energy_over_polarisations_eV": 2.8, "polarisation_of_plasmon_and_onset": "across c", "lowest_plasmon_eV": 21.38, "interband_onset_eV": null, "reflectance_percent": {"450 nm": 59, "550 nm": 64, "633 nm": 65, "650 nm": 66}, "permittivity_at_633_nm": {"ε1": -8.3, "ε2": 31}, "interband_ε2": {"0.5 eV": 101, "0.75 eV": 73, "1 eV": 51, "1.25 eV": 40, "1.5 eV": 37, "2 eV": 30, "3 eV": 17, "5 eV": 7.2}, "plasmonic_quality_−ε1/ε2_at_633_nm": 0.27, "colour_CIELAB": {"L*": 84, "a*": 0, "b*": 4, "C*": 4}, "sunlight_absorbed_by_an_opaque_piece_percent": 35, "daylight_through_a_10_nm_film_percent": 17, "width_of_hyperbolic_range_eV": 0.0, "absorption_of_a_small_sphere_in_water_um2_per_um3": {"400 to 700 nm": 12, "700 to 1350 nm": 3.6}, "mean_interband_ε2_from_800_to_2500_nm": 57}, "ground_state": {"method": "r²SCAN", "program": "dft", "energy_above_hull_meV_per_atom": 86, "magnetic_order": "none"}, "notes_on_the_results": {"notes": ["The free electrons' plasma energy is 3.05 eV (3.2 across c and 2.8 along c). The plasmon is given for light polarised across c, where the crystal conducts best. That polarisation's ε₁ first rises through zero at 7.47 eV, but with an ε₂ of 3.6 that is too damped to count as a plasmon. With such a loss a zero counts only if its width is under a fifth of its energy, and this one's width is 3.46 eV. The lowest zero that is sharp, or has little loss, is the plasmon at 21.38 eV.", "For light polarised across c, the ε₂ of the transitions between bands is already over 1 at 0.3 eV, the lowest energy that is looked at, so no onset is given. A clear window, in which it stays under 1 just above the plasmon, is looked for only where the plasmon lies under 5 eV.", "At 633 nm, depending on the polarisation, it reflects 65% across c and 67% along c, a contrast of 2 points.", "The absorption of a small sphere of it in water has no strong, clear peak between 0.5 and 5 eV, but rises to 75 μm² per μm³ by 5 eV. The sphere's plasmon needs ε₁ near −3.5 and a small ε₂.", "From 7.32 eV to 7.46 eV, ε₁ is negative for one polarisation and positive for another. But to count as hyperbolic it has to be larger in size than ε₂ in both, and no such range is 0.05 eV wide. Within that stretch it comes nearest at 7.39 eV, where ε is −0.17 + 3.6i across c and 0.16 + 3.0i along c."]}, "run_times": {"this_property": ["r²SCAN single point with independent-particle optics (12 atoms, 256 k-points, 219 bands, k·p interpolation between the k-points): 4.2 min on 4 vCPUs (Intel Xeon)."]}}